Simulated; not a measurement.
{"subject": "Segregation of B as an interstitial to the coincidence interface of Si-terminated CoSi2(111) with bcc Ta(110)", "series": ["Guests as interstitials at the coincidence interface of Si-terminated CoSi2(111) with bcc Ta(110), in which the guest changes", "B as an interstitial at the interfaces of CoSi2 (fluorite), in which the other material or the faces that meet changes"], "method": "Plane-wave PAW r²SCAN, at a cutoff of 510 eV, with no spin–orbit coupling, zero-point energy or entropy. The periodic cell has 184 sites and one guest for every 1.22 nm² of the interface, 9.9 Å from its images. Its size is fixed, and its second interface, whose atoms are held, is 12.5 Å away across the CoSi2. The learned potential PET-MAD proposed forms at the interface from 66 starts. r²SCAN relaxed 6 of those forms, mostly the likeliest to be lowest. The perfect crystal, in a cell of 96 sites, was searched likewise. The potential also started the guest on the host's sites, with that atom pushed into a hole or onto the face, and in further holes. Forms that DFT found lower from those are included. Throughout, the perfect crystal included, the guest is an added atom. It may prefer another sort of site, which isn't compared here. A guest beside a vacancy wasn't tried, and a large one may lie lower there. Nor was it tried on the sites of the Ta or inside that, where it may lie lower. Relaxations ran to 0.015 eV/Å, looser than the program's default, on 4 k-points with a Gaussian smearing of 0.25 eV. Each energy is a single point on 23 k-points, at a smearing of 0.15 eV, with a search for lower electronic states, extrapolated to no smearing. In those the program solves a few k-points and interpolates to the rest, which isn't its default, and the search's trials take a coarser mesh. The other cells' meshes are about as dense. The other methods are such single points on r²SCAN's lowest structures, scaled to their own volume of CoSi2: PBEsol (390 eV, lengths × 0.9993) and RPBE (390 eV, lengths × 1.0144). Neighbours are an element's atoms up to 1.25 times as far as its nearest. A segregation energy is a form's energy less that of the guest's lowest form in the perfect crystal, so a negative one means that the interface binds it. Whether the guest would dissolve or precipitate isn't tested.", "known_errors": "In our tests on 6 cases at interfaces, twice the area moved the lowest segregation energy by 0.04 eV on average (8% of the mean size, and at most 0.11 eV), and the change in the work of separation by 0.07 eV on average (8% of the mean size, and at most 0.18 eV). Harder searches on other potentials found a form over 0.05 eV lower, in the bulk or at the interface, in none of 20 random cases, and on the faces in 4 of 20. None of those tests had a compound wire or SiO2. An added guest in a conducting compound has many forms. ", "lab_check": "Too few measurements could be compared to pass or fail our segregation energies at interfaces. Against the only one, a loosely measured enthalpy at Al's interface with Al₂O₃, r²SCAN bound the guest too weakly, by 57% of the measured size.", "clean_interface": {"method": "r²SCAN", "surface_cells_of_wire_and_partner": [5, 8], "angle_between_their_shortest_lattice_vectors_deg": 24.7, "wire_strain_percent": 0, "partner_principal_strains_percent": [0.5, -1.5], "wire_thickness_A": 12.5, "partner_thickness_A": 9.2, "wire_atoms_in_a_full_layer": 30, "wire_atoms_added_at_the_interface": 0, "wires_outer_layers": [{"atoms": 30, "spacing_from_the_partners_first_layer_A": 2.74}], "pairs_across_the_interface": {"Co-Ta": {"shortest_A": 2.75, "within_3.55_A": {"pairs_per_nm2": 21.3, "mean_A": 3.1}}, "Si-Ta": {"shortest_A": 2.46, "within_3.37_A": {"pairs_per_nm2": 26.2, "mean_A": 2.78}}}, "a_layer_of_the_wire": "It has 3 planes, over which its values are means. The outermost plane is 2.08 Å from the partner's first layer.", "work_of_separation_J_m2": 3.91, "work_of_parting_one_layer_within_the_wire_J_m2": 3.05, "found_by": "learned potentials' searches over translations and the number of the wire's formula units, with the lowest forms relaxed in r²SCAN. The orientation and termination were chosen, and the interface was kept sharp."}, "in_the_perfect_crystal": [{"form": "on a site of Co, whose atom it has pushed into a hole", "r²SCAN": {"site_without_the_guest": {"neighbours": "8 Si at a mean 2.30 Å", "Voronoi_volume_A3": 10.6}, "guest_to_the_pushed_atom_A": 4.66, "guest_to_neighbours_A": {"Si": [2.19, 2.24, 2.27, 2.28, 2.28, 2.32, 2.32, 2.32]}, "guest_Voronoi_volume_A3": 10.2, "largest_move_of_the_host_but_for_the_pushed_atom_A": 0.17, "guest_Bader_charge_e": -1.62}}, {"form": "interstitial", "r²SCAN": {"nearest_site_of_the_clean_cell_A": 1.35, "guest_to_neighbours_A": {"Si": [1.87, 2.27, 2.27, 2.27], "Co": [2.05, 2.05, 2.05]}, "guest_Voronoi_volume_A3": 9.2, "largest_move_of_the_host_A": 0.52, "guest_Bader_charge_e": -0.97, "above_the_lowest_eV": 1.61}}], "at_the_interface": [{"form": "interstitial, on the plane", "such_places_per_nm2": 1.63, "r²SCAN": {"nearest_site_of_the_clean_cell_A": 1.86, "guest_to_neighbours_A": {"Co": [2.0], "Si": [2.07, 2.19], "Ta": [2.15, 2.23, 2.35]}, "guest_Voronoi_volume_A3": 10.2, "largest_move_of_the_host_A": 0.3, "guest_Bader_charge_e": -1.35, "segregation_energy_eV": -0.85}}, {"form": "interstitial, on the plane", "such_places_per_nm2": 1.63, "r²SCAN": {"nearest_site_of_the_clean_cell_A": 1.84, "guest_to_neighbours_A": {"Co": [1.98], "Si": [2.09, 2.22, 2.55], "Ta": [2.15, 2.22, 2.37, 2.66]}, "guest_Voronoi_volume_A3": 10.1, "largest_move_of_the_host_A": 0.32, "guest_Bader_charge_e": -1.32, "segregation_energy_eV": -0.81}}, {"form": "interstitial, 1.1 Å from the plane, towards the Ta", "such_places_per_nm2": 1.63, "r²SCAN": {"nearest_site_of_the_clean_cell_A": 1.73, "guest_to_neighbours_A": {"Si": [2.03], "Ta": [2.08, 2.12, 2.24, 2.25, 2.25]}, "guest_Voronoi_volume_A3": 10.3, "largest_move_of_the_host_A": 0.41, "guest_Bader_charge_e": -1.96, "segregation_energy_eV": -0.68}}, {"form": "interstitial, on the plane", "such_places_per_nm2": 1.63, "r²SCAN": {"nearest_site_of_the_clean_cell_A": 1.53, "guest_to_neighbours_A": {"Co": [1.92], "Ta": [2.14, 2.23, 2.48, 2.55], "Si": [2.16, 2.21]}, "guest_Voronoi_volume_A3": 10.4, "largest_move_of_the_host_A": 0.4, "guest_Bader_charge_e": -1.21, "segregation_energy_eV": -0.53}}, {"form": "interstitial, 0.5 Å from the plane", "such_places_per_nm2": 1.63, "r²SCAN": {"nearest_site_of_the_clean_cell_A": 1.14, "guest_to_neighbours_A": {"Si": [1.99, 2.18, 2.4], "Co": [2.01, 2.12], "Ta": [2.33, 2.36, 2.4]}, "guest_Voronoi_volume_A3": 9.4, "largest_move_of_the_host_A": 1.03, "guest_Bader_charge_e": -1.3, "segregation_energy_eV": -0.5}}, {"form": "interstitial, 0.6 Å from the plane", "such_places_per_nm2": 1.63, "r²SCAN": {"nearest_site_of_the_clean_cell_A": 1.42, "guest_to_neighbours_A": {"Co": [1.96, 2.37], "Si": [2.07, 2.12], "Ta": [2.24, 2.4, 2.46]}, "guest_Voronoi_volume_A3": 10.3, "largest_move_of_the_host_A": 1.0, "guest_Bader_charge_e": -1.27, "segregation_energy_eV": -0.5}}], "lowest_form": {"segregation_energy_eV": {"r²SCAN": -0.85, "PBEsol": -0.83, "RPBE": -0.93}, "agreement": "The methods agree on the sign. In r²SCAN, PBEsol and RPBE the interface binds the guest. They span 0.10 eV, or 11% of the largest."}, "cohesion": {"method": "The cell is parted between its two materials by 13 Å of vacuum, with a dipole correction, and relaxed. The change in the work of separation is the guest's energy on the faces less that in its lowest form at the interface (Rice and Wang's measure), so a positive one strengthens it and a negative one embrittles it. This is ideal brittle parting, with no plasticity, and it matters only as far as the guest gathers there. r²SCAN relaxed 5 of the potential's forms on the faces. The two materials stay joined at the cell's second interface.", "lab_check": "This sort missed its lab check, of the sign of a guest's effect on adhesion. With the guest in the lowest form that counted on either face, r²SCAN (in some cases r²SCAN+rVV10) had the right sign in 12 of 13 cases where it lowers a measured adhesion, and in 6 of 11 where it raises one (3 of 11 before we found values on oxides' faces unsound, and stopped counting them). With the guest kept on the wire's face those were 9 of 13 and 9 of 11. Most of the measurements are loose, and a bare face can be far more reactive than a real one.", "doubts": ["Some of these results are doubtful; see the notes after them."], "with_the_guest_on_the_face_of_the_wire": {"form": "added, 0.6 Å beneath the outermost plane of the face of CoSi2, though open to the vacuum, on a site of Co, whose atom it has pushed out", "r²SCAN": {"site_without_the_guest": {"neighbours": "7 Si at a mean 2.29 Å"}, "guest_to_the_pushed_atom_A": 4.68, "guest_to_neighbours_A": {"Si": [2.18, 2.19, 2.25, 2.25, 2.27, 2.29, 2.33]}, "largest_move_of_the_host_but_for_the_pushed_atom_A": 0.2, "guest_Bader_charge_e": -1.51, "change_in_work_function_eV": -0.13, "segregation_energy_eV": -0.94}, "change_in_work_of_separation_eV_per_guest": {"r²SCAN": -0.09, "PBEsol": -0.04, "RPBE": 0.1}, "at_this_coverage": {"r²SCAN": {"J_m2": -0.01, "percent_of_the_clean_work": -0.3}}, "agreement": "The methods disagree on the sign. In r²SCAN it lowers the work of this parting, which isn't the easiest. In RPBE it raises the work of this parting, which isn't the easiest. In PBEsol the value is within 0.05 eV of zero. They span 0.19 eV, or 190% of the largest."}, "with_the_guest_on_the_face_of_the_other_material": {"form": "added, 0.6 Å beyond the outermost plane of the face of Ta", "r²SCAN": {"guest_to_neighbours_A": {"Ta": [2.13, 2.13, 2.3, 2.3]}, "largest_move_of_the_host_A": 0.44, "guest_Bader_charge_e": -1.44, "change_in_work_function_eV": 0.06, "segregation_energy_eV": -1.1}, "change_in_work_of_separation_eV_per_guest": {"r²SCAN": -0.25, "PBEsol": 0.06, "RPBE": -0.21}, "at_this_coverage": {"r²SCAN": {"J_m2": -0.03, "percent_of_the_clean_work": -0.8}}, "agreement": "The methods disagree on the sign. In r²SCAN and RPBE it lowers the work of separation of the interface. In PBEsol it raises the work of separation of the interface. They span 0.31 eV, or 124% of the largest."}, "notes_on_the_results": {"doubts": ["In a form that counts on the faces, the pushed Co atom lies 4.7 Å from the guest. So they're nearly two separate defects, which may gain more by parting further than was allowed.", "The clean CoSi2 parts more easily within itself, so this isn't where the joint would break, and its own atoms may also gain by staying on the other face."]}}, "structure": {"about": "The lowest form at the interface, relaxed in r²SCAN, in Å, from the guest outwards. The interface is normal to z.", "cell": [[-7.517, 6.51, 0.0], [-11.276, -6.51, 0.0], [-0.964, 0.366, 21.66]], "atoms": "B 0.00 0.00 0.00; Co 0.98 -0.70 -1.59; Si 0.72 1.58 -1.13; Ta -1.64 -0.55 1.28; Si -0.88 -1.81 -0.86; Ta 1.49 1.10 1.23; Ta 1.16 -1.72 1.11; Si -0.98 0.20 -2.50; Ta -1.06 2.27 1.00; Si -2.69 1.40 -0.91; Co -2.92 -0.85 -1.40; Co -1.08 2.42 -2.07; Si 2.80 -1.77 -0.91; Ta -0.02 0.31 3.54; Si 2.90 0.30 -2.37; Si 0.97 -2.96 -2.33; Co 2.78 2.42 -1.38; Ta -1.69 -3.42 1.13; Si 1.02 -0.83 -3.92; Ta 3.98 -0.15 1.12; Ta -4.15 0.69 1.05; Ta -0.26 -2.55 3.51; Co -0.86 -4.03 -1.38; Ta 1.54 3.95 1.06; Ta 2.56 -0.93 3.49; Si 1.00 3.59 -2.45; Si -0.90 4.29 -1.02; Ta -2.62 1.53 3.46; Ta 0.21 3.15 3.46; Si -2.79 -2.95 -2.34; Ta 0.89 -4.49 1.23; Ta -2.88 -1.33 3.55; Si -2.75 -0.87 -3.88; Co -0.86 0.17 -4.77; Si -0.73 2.34 -4.21; Ta 2.82 1.96 3.49; Ta -4.25 -2.22 1.22; Ta 3.84 -3.04 1.07; Si 4.78 1.33 -0.92; Co 4.80 -0.85 -1.40; Ta 4.19 2.83 1.07; Si -2.98 3.56 -2.28; Si -4.67 0.29 -2.45; Si 2.91 2.39 -3.89; Si -5.04 -1.69 -1.06; Co 2.95 0.23 -4.62; Co -4.77 2.46 -1.32; Co 1.03 -3.03 -4.60; Si 2.96 4.69 -0.89; Ta 2.35 -3.76 3.49; Si -0.85 -4.09 -3.80; Si 1.09 1.27 -5.50; Si -2.86 -4.98 -0.88; Si -0.85 -1.99 -5.47; Co 0.87 5.73 -1.30; Co 1.10 3.51 -4.71; Ta -1.43 -0.50 5.81; Ta 1.39 1.13 5.80; Co -2.71 -3.03 -4.60; Ta 1.16 -1.72 5.82; Si 4.80 -0.86 -3.81; Co -2.70 3.42 -4.51; Ta -3.10 -4.19 3.51; Si -2.71 1.29 -5.54; Si 4.66 3.46 -2.48; Co -4.73 -3.94 -1.49; Ta -1.22 2.34 5.78; Si 2.93 -1.95 -5.35; Ta 5.37 0.69 3.49; Ta -0.51 -5.39 3.50; Ta -5.44 -0.09 3.47; Si -4.65 2.40 -3.82; Co -4.54 0.26 -4.71; Ta 5.13 -2.15 3.48; Ta 3.03 4.79 3.45; Ta -1.87 -6.27 1.10; Si -1.13 -6.15 -2.27; Si -6.56 1.09 -1.04; Ta 6.54 -1.27 1.24; Ta -6.75 -0.84 1.04; Si 0.99 5.66 -3.83; Ta -1.69 -3.37 5.81; Ta 6.75 1.50 1.12; Si 6.61 0.29 -2.32; Ta 3.96 -0.11 5.80; Ta -4.02 0.72 5.80; Si -0.84 0.20 -7.05; Co -6.76 -0.80 -2.08; Si -0.85 4.58 -5.40; Ta 1.63 3.98 5.79; Ta -5.69 -2.96 3.48; Si 4.80 1.27 -5.47; Si -4.55 -1.99 -5.50; Ta 0.91 -4.57 5.81; Ta -4.27 -2.13 5.81; Ta 3.73 -2.95 5.83; Si 2.95 0.24 -6.94; Co 4.79 3.43 -4.76; Si 1.01 -3.02 -6.90; Ta 4.21 2.76 5.79; Si -6.37 -0.92 -4.21; Si 2.94 4.55 -5.53; Si 1.07 3.44 -6.99; Si -2.71 -5.20 -5.34; Co 1.07 1.28 -7.81; Si -2.69 -3.02 -6.93; Si 6.65 2.43 -3.86; Co -0.83 -1.98 -7.79; Co 6.67 0.23 -4.59; Si -2.72 3.46 -6.85; Ta 0.01 0.31 8.16; Si -4.57 0.18 -6.99; Co 2.95 -1.92 -7.63; Ta -0.30 -2.48 8.07; Co -2.72 1.34 -7.89; Si -6.50 1.32 -5.40; Ta 0.23 3.09 8.05; Si 1.09 -0.92 -8.52; Ta 2.59 -0.98 8.20; Ta -2.83 -1.28 8.16; Ta 7.98 -0.51 3.51; Ta -1.92 -6.21 5.85; Ta -2.67 1.60 8.18; Ta 2.81 1.97 8.16; Ta 6.54 -1.33 5.82; Si -0.78 2.36 -8.57; Co -0.89 4.50 -7.68; Ta -6.87 -0.90 5.78; Si -2.69 -0.90 -8.58; Ta 6.79 1.52 5.81; Si 4.81 3.45 -7.05; Co 4.81 1.28 -7.80; Co -4.57 -1.98 -7.80; Si 2.95 2.36 -8.58; Co -8.34 0.18 -4.48; Si -0.80 -4.14 -8.52; Si 2.82 -4.09 -8.18; Co 2.92 4.59 -7.88; Si 6.65 0.24 -6.89; Co -2.68 -5.18 -7.63; Ta -2.31 4.42 8.21; Ta -5.41 -0.16 8.05; Ta 5.33 0.78 8.07; Ta -3.05 -4.23 8.20; Si 4.84 -0.89 -8.52; Ta 2.97 4.86 8.18; Co -6.53 1.24 -7.68; Ta -5.30 2.70 8.24; Ta 0.33 5.96 8.24; Si 1.13 1.22 -10.07; Si -0.76 -2.06 -10.05; Si -1.64 0.35 10.17; Ta -5.63 -2.94 8.16; Si 1.99 0.53 10.19; Si -2.42 1.18 -10.10; Si 3.07 -1.95 -9.91; Si -6.41 -0.89 -8.57; Si 0.50 -2.94 10.35; Co 0.21 -0.70 10.77; Si -8.36 0.21 -6.84; Si -0.78 4.46 -9.95; Co -1.63 2.66 10.58; Si 0.17 4.04 10.32; Si 6.73 2.34 -8.53; Si -3.65 -2.73 10.19; Co 2.00 2.70 10.69; Si -4.51 -2.04 -10.07; Si 4.88 1.20 -10.05; Co -3.64 -0.56 10.69; Co 4.00 -0.55 10.64; Co -4.33 2.31 -10.30; Co -1.64 -3.81 10.64; Si -3.72 3.68 10.17; Ta -7.94 1.17 8.21; Si -2.56 -5.21 -9.91; Si 3.22 4.43 -10.10; Si 3.99 3.61 10.17; Si -5.47 0.78 10.32; Co 1.31 5.57 -10.30; Si 8.47 -0.83 -8.18; Si -6.41 1.20 -9.95; Si 6.14 0.31 10.35; Co 5.85 2.55 10.77; Co -7.26 -0.60 10.58; Si -9.35 0.43 10.17"}, "notes_on_the_results": {"doubts": ["In a form that counts in the perfect crystal, the pushed Co atom lies 4.7 Å from the guest. So they're nearly two separate defects, which in our tests of CoSi2 gained nothing by parting further."]}, "run_times": ["relaxations with the learned potential PET-MAD, which propose the guest's sites, 4 runs (96 to 184 atoms): 114 to 433 s each on 16 vCPUs (AMD EPYC, Intel Xeon).", "r²SCAN relaxation, 4 runs (96 to 97 atoms): 70 to 123 s each on 8 vCPUs (AMD EPYC).", "r²SCAN single point, with a search for lower electronic states, in the DFT code, 3 runs (96 to 97 atoms): 429 to 477 s each on 8 vCPUs (AMD EPYC).", "PBEsol stresses of the perfect crystal, for its lattice, in the DFT code (3 atoms): 6 s on 16 vCPUs (AMD EPYC).", "PBEsol single point, with a search for lower electronic states, in the DFT code, 2 runs (96 to 97 atoms): 167 to 176 s each on 8 vCPUs (AMD EPYC).", "RPBE stresses of the perfect crystal, for its lattice, in the DFT code (3 atoms): 6 s on 16 vCPUs (AMD EPYC).", "RPBE single point, with a search for lower electronic states, in the DFT code, 2 runs (96 to 97 atoms): 163 to 180 s each on 8 vCPUs (AMD EPYC).", "r²SCAN relaxation, 10 runs (184 to 185 atoms): 426 to 2,104 s each on 16 vCPUs (AMD EPYC, Intel Xeon).", "r²SCAN single point, with a search for lower electronic states, in the DFT code, 3 runs (184 to 185 atoms): 1,674 to 2,585 s each on 16 vCPUs (AMD EPYC, Intel Xeon).", "r²SCAN single point, with a search for lower electronic states, in the DFT code, 6 runs (185 atoms): 64 to 136 s each on one H100.", "PBEsol single point, with a search for lower electronic states, in the DFT code, 3 runs (185 atoms): 33 to 43 s each on one H100.", "PBEsol single point, with a search for lower electronic states, in the DFT code, 2 runs (184 atoms): 32 to 48 s each on one H200.", "RPBE single point, with a search for lower electronic states, in the DFT code, 3 runs (185 atoms): 44 to 58 s each on one H100.", "RPBE single point, with a search for lower electronic states, in the DFT code, 2 runs (184 atoms): 38 to 48 s each on one H200.", "r²SCAN relaxation (184 atoms): 28 s on one H200.", "r²SCAN relaxation, 8 runs (184 to 185 atoms): 19 to 34 s each on one H100.", "r²SCAN single point, with a search for lower electronic states, in the DFT code (184 atoms): 106 s on one H200."]}